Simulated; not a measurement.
{"formula": "CaSnSiO5", "space_group": "C2/c", "property": "relaxed structure and formation energy", "method": {"name": "r²SCAN", "program": "dft", "known_error": "On oxides and halides in our tests, it missed measured formation enthalpies by 0.07 eV per atom and volumes by 1% on average. Its competing phases and elements may have used any of our builds. Put on one zero, their energies agreed within 0.13 meV per atom in nine of ten, but about one magnetic run in fifty ended in another state."}, "notes": ["The values with spin–orbit coupling rest on a further run, with no atom moved. All the others leave it out.", "The hull is built from a list of measured and predicted phases of these elements, in the same method. Most of those were relaxed by a learned potential and then loosely by DFT, which in a few left the potential's cell as it was.", "A label such as O1 counts that element's sites, in the structure's order.", "The gap in r²SCAN is typically 20 to 30% too narrow, by our tests."], "caution": "Some of these results are doubtful; see the notes after them.", "structure": {"cell": {"a": 6.696, "b": 8.902, "c": 7.172, "beta": 113.5}, "sites": [["Ca", "4e", 0, 0.3369, 0.25], ["Sn", "4a", 0, 0, 0], ["Si", "4e", 0, 0.6813, 0.25], ["O", "4e", 0, 0.0876, 0.25], ["O", "8f", 0.1093, 0.2131, 0.628], ["O", "8f", 0.1752, 0.4334, 0.9123]], "relaxed_in": "r²SCAN", "before_relaxation": {"source": "a measured one from the Crystallography Open Database", "space_group": "C2/c", "cell": {"a": 6.668, "b": 8.89, "c": 7.152, "beta": 113.36}, "sites": [["Ca", "4e", 0, 0.3372, 0.25], ["Sn", "4a", 0, 0, 0], ["Si", "4e", 0, 0.6815, 0.25], ["O", "4e", 0, 0.087, 0.25], ["O", "8f", 0.112, 0.2116, 0.63], ["O", "8f", 0.176, 0.4321, 0.9147]]}}, "values": {"formation_energy_eV_per_atom": -2.752, "energy_above_hull_meV_per_atom": 0, "cohesive_energy_eV_per_atom": 5.78, "band_gap_eV": 4.25, "gap_is_direct": false, "least_direct_gap_eV": 4.32, "density_g_per_cm3": 4.52, "volume_Å3_per_atom": 12.25, "magnetic_order": "none", "formation_energy_with_spin_orbit_eV_per_atom": -2.749, "band_gap_with_spin_orbit_eV": 4.26, "least_direct_gap_with_spin_orbit_eV": 4.32, "dimensions_of_bonding": 3, "is_polar": false, "nearest_neighbours_Å": {"Si–O": 1.64, "Sn–O": 1.96, "Ca–O": 2.22}, "neighbours": {"Ca": "9 O (5 at 2.22 to 2.45, 2 at 2.74 and 2 at 3.20 Å) and 1 Si at 3.07 Å [2 more O at 3.73 Å]", "Sn": "6 O (2 at 1.96, 2 at 2.09 and 2 at 2.11 Å) [SnO₆ octahedron, angles 85 to 95°]", "Si": "4 O at 1.64 Å [SiO₄ tetrahedron, angles 103 to 113°]", "O1": "2 Sn at 1.96 Å (133° apart) and 1 Ca at 2.22 Å", "O2": "1 Si at 1.64 Å, 1 Sn at 2.11 Å (Si–O–Sn 127°) and 2 Ca at 2.45 and 2.74 Å", "O3": "1 Si at 1.64 Å, 1 Sn at 2.09 Å (Si–O–Sn 139°) and 2 Ca at 2.41 and 3.20 Å"}, "shortest_distances_of_other_pairs_Å": {"Sn–Si": 3.36, "Ca–Sn": 3.43, "Sn–Sn": 3.59, "Si–Si": 4.0}, "lowest_mixture_of_other_formulas": [{"formula": "CaSiO3", "space_group": "P-1", "share_of_atoms": 0.625, "formation_energy_eV_per_atom": -3.277, "structure_is_from": "the Materials Project"}, {"formula": "SnO2", "space_group": "P4_2/mnm", "share_of_atoms": 0.375, "formation_energy_eV_per_atom": -1.869, "structure_is_from": "the Materials Project"}], "energy_above_that_mixture_meV_per_atom": -3}, "measured": ["Measured at an unlisted temperature: a = 6.668 Å, b = 8.890 Å, c = 7.152 Å and β = 113.36° (Rath et al., American Mineralogist 88, 293, 2003; COD 9002892). The relaxed volume is 0.7% larger. In the measured cell, the relaxed fractional coordinates put every atom within 0.03 Å of its measured place.", "The measured pressure of the first change of structure is 4.95 GPa, to a triclinic structure (quoted by Malcherek et al., Acta Crystallographica Section B: Structural Science, Crystal Engineering and Materials, 2020).", "The measured static permittivity is 11.4, on a polycrystal (quoted by Kamutzki et al., arXiv:2104.06727, 2021).", "The measured quadrupole splitting of its Sn atoms is 1.32 mm/s, by Mössbauer spectroscopy (quoted by Abrahams, thesis, 1986).", "Measured: density 4.3 g/cm³ (malayaite).", "Measured: volume 12.17 Å³/atom (diffraction).", "Measured: volume 12.16 Å³/atom (diffraction)."], "notes_on_the_results": {"notes": ["A learned potential took the relaxation's first steps, and DFT finished it. Its relaxation looked for no distortion of lower symmetry, except any that an order of spins or orbitals brings. A separate calculation of its harmonic phonons, in the same method, gave an imaginary mode. That may mean that the crystal would distort at 0 K. These values are for the structure as given.", "Through its 9 O, Ca shares edges with 4 Ca, 4 Sn and 3 Si, and corners with 2 Sn and 2 Si. Through its 6 O, Sn shares edges with 4 Ca, and corners with 2 Ca, 2 Sn (Sn–O–Sn 133°) and 4 Si. Through its 4 O, Si shares edges with 3 Ca, and corners with 2 Ca and 4 Sn.", "The formation energy is relative to fcc Ca, grey Sn, diamond Si and O₂ molecules.", "Another structure of this formula, one from the Materials Project in space group P-1, is level with the crystal, and has nearly the same volume.", "The relaxed crystal is itself among the listed phases, one from the Materials Project, and the Materials Project or the COD lists a sample in its space group.", "No moments survive from a start with parallel spins.", "The band gap is indirect, from the zone-boundary point k = (0.5, 0.5, 0) to Γ. The least direct gap lies at Γ. Here k is in the reciprocal axes of the conventional cell."]}, "run_times": {"relaxation_and_ground_state": ["r²SCAN single point, 2 runs (16 atoms): 6 s (36 k-points) and 13 s (48 k-points, spin-polarised) on 4 vCPUs (AMD EPYC).", "r²SCAN single point (16 atoms, 245 k-points): 12 s on 16 vCPUs (AMD EPYC).", "r²SCAN relaxation (16 atoms, 48 k-points, 5 steps): 9 s on 16 vCPUs (AMD EPYC).", "r²SCAN single point with band energies (16 atoms, 48 k-points, bands at 108 k-points): 8 s on 16 vCPUs (AMD EPYC).", "r²SCAN single point with band energies (16 atoms, 48 k-points, bands at 13 k-points): 9 s on 4 vCPUs (AMD EPYC).", "r²SCAN+SOC single point with band energies (16 atoms, 36 k-points, bands at 11 k-points): 9 s on 16 vCPUs (AMD EPYC).", "Together these used 12 vCPU-minutes."]}}